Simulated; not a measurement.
{"formula": "MnF2", "space_group": "P4_2/mnm", "property": "relaxed structure and ground state", "method": {"name": "r²SCAN+U (U = 1.7 eV on Mn)", "program": "dft", "in_general": "The crystal is relaxed with density functional theory in a plane-wave PAW code, using r²SCAN+U, with spin. That is r²SCAN, a meta-GGA functional, with Dudarev's U of 1.4 eV on Ti, 1 eV on V, 1 eV on Cr, 1.7 eV on Mn, 2.5 eV on Fe, 2.3 eV on Co, 2.4 eV on Ni, 2.7 eV on Mo and 3 eV on W. DFT starts from a learned potential's guess (PET-MAD or PET-OMat) where that lies near the starting structure, and from the starting structure too where the guess goes far. A few collinear magnetic orders are tried wherever a moment survives, and the relaxation keeps the starting symmetry unless such an order, or an order of the orbitals, lowers it. All this is at 0 K, for perfectly ordered crystals, without zero-point energy, spin–orbit coupling or long-range dispersion forces. Each U acts on the metal's d orbitals, made orthogonal to its neighbours' orbitals. Shinagawa et al. fitted the values to oxides' enthalpies and cathodes' voltages (2026, arXiv:2611.35542), and we refitted V's and Fe's to measured enthalpies, since theirs act on other orbitals and are too strong on these. With a U the d electrons can settle in several states. So where a magnetic ion's electrons have a choice of orbitals, or a magnet has little or no gap, the DFT code searches for the lowest state within the cell. Where its orbitals have less symmetry than the crystal, the atoms are free to follow. Bonding puts some charge into orbitals that are formally empty, most often under 0.4 of an electron for each orbital and spin, but up to about 0.75 in those that point at the anions around trivalent or tetravalent Mn or Ni. So a d shell's printed occupations add up to more than its ion's count, by about 0.3 for a divalent ion in an oxide, 1 for a trivalent one, 2 for a tetravalent one, and 2 to 4.5 where it is formally empty.", "caveats": ["The reference energies of O₂, F₂, Cl₂ and each metal with a U, and most values of U, were fitted to measured formation enthalpies, which may have included this crystal's."]}, "structure": {"cell": {"a": 4.887, "c": 3.319}, "sites": [["Mn", "2a", 0, 0, 0], ["F", "4f", 0.3051, 0.3051, 0]], "relaxed_in": "r²SCAN+U (U = 1.7 eV on Mn)", "starting_structure": "a measured one from the Crystallography Open Database", "before_relaxation": {"space_group": "P4_2/mnm", "cell": {"a": 4.874, "c": 3.311}, "sites": [["Mn", "2a", 0, 0, 0], ["F", "4f", 0.3053, 0.3053, 0]]}}, "values": {"volume_Å3_per_atom": 13.21, "density_g_per_cm3": 3.89, "formation_energy_eV_per_atom": -2.953, "band_gap_eV": 3.65, "least_direct_gap_eV": 3.69, "magnetic_order": "antiferromagnetic", "net_spin_moment_μB_per_formula_unit": 0.0, "largest_atomic_spin_moment_μB": 4.26}, "measured": ["Measured at an unlisted temperature: a = 4.874 Å and c = 3.311 Å (Baur and Khan, Acta Crystallographica B, 1971; COD 9007535). The relaxed volume is 0.8% larger. In the measured cell, the relaxed fractional coordinates put every atom within 0.01 Å of its measured place."], "notes_on_the_results": {"notes": ["Relaxed MnF₂: space group P4_2/mnm, 6 atoms in the primitive cell, 13.21 Å³ per atom, 3.89 g/cm³", "Neighbours: Mn has 6 F (2 at 2.11 and 4 at 2.14 Å) [MnF₆ octahedron, angles 78 to 102°]. F has 3 Mn (1 at 2.11 and 2 at 2.14 Å). The shortest Mn–Mn distance is 3.32 Å.", "Formation energy: −2.953 eV per atom, from Mn's fitted energy and F₂'s fitted energy.", "Magnetism: antiferromagnetic, with no net moment. Spins are parallel out to 3.32 Å, and opposed in all of the Mn–Mn pairs at 3.83 Å and in none at 4.89 Å. The spins form alternating (100) layers, 2.4 Å apart. The moments within atomic spheres, whose radii are about 0.4 of each atom's shortest bond and so grow with it, are Mn ±4.26 μB.", "This is the lowest state found from nine collinear starts. On the structure relaxed from parallel spins, rougher runs with fewer k-points give the states these energies in meV per Mn, by the share of Mn–Mn pairs that are opposed: this order (none at 3.32 Å, all at 3.83 Å and none at 4.89 Å), −18.3; half at 3.32 Å, 3/4 at 3.83 Å and none at 4.89 Å, −13.1; none at 3.32 Å, half at 3.83 Å and all at 4.89 Å, −9.6; none at 3.32 Å, half at 3.83 Å and half at 4.89 Å, −9.5; all at 3.32 Å, half at 3.83 Å and none at 4.89 Å, −7.5; parallel, 0. With the full k-points, and relaxed only where that promised a gain, this state lies 18.3 meV per Mn below parallel spins. Relaxing this order promised next to no gain, so its structure is the one to which the parallel start relaxed. The list leaves out further states, from −7.4 up.", "Occupations of the d shells' natural orbitals, out of 1 for each spin, with U = 1.7 eV on Mn: Mn, majority 1.00 × 3, 0.99 × 2 and minority 0.07 × 2, 0.03, 0.02 × 2.", "Band gap (r²SCAN+U): 3.65 eV, indirect, from X to Γ. The least direct gap is 3.69 eV, at Γ."]}, "run_times": {"this_calculation": ["r²SCAN+U single point, 13 runs (spin-polarised): from 4 s (6 atoms, 72 k-points, light settings) to 58 s (6 atoms, 448 k-points) on 4 vCPUs (Intel Xeon), summing to 4.2 min.", "r²SCAN+U relaxation (6 atoms, 175 k-points, spin-polarised, 6 steps): 79 s on 4 vCPUs (Intel Xeon).", "r²SCAN+U single point with band energies, 2 runs (6 atoms, 448 k-points, spin-polarised): 56 s (bands at 39 k-points) and 67 s (bands at 141 k-points) on 4 vCPUs (Intel Xeon).", "Together these used 30 vCPU-minutes."]}}